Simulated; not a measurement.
{"formula": "InAlSe2", "space_group": "I4/mcm", "property": "lattice thermal conductivity", "of": {"temperature_K": 300}, "method": {"name": "the phonons' Boltzmann equation with three-phonon, four-phonon and isotope scattering but none by electrons, and wave-like tunnelling between branches, on forces from r²SCAN+rVV10", "program": "Our DFT code, phono3py 4.13 and FourPhonon 1.3, with our own scripts for the force constants", "known_error": "In our test on six metals, against the lattice's part in published calculations that have the electrons' scattering, three came within 15% and three were about 2 to 4 times too high, and four carbides and nitrides that we checked for their high values were 4 to 9 times too high."}, "notes": ["The crystal is taken as perfectly ordered, and any mixing of its elements on one kind of site, as in a solid solution, would usually lower the conductivity, and greatly if their masses differ widely.", "The conductivity is a mean over directions, for the perfect lattice as it is at 0 K, whether or not that survives to this temperature.", "The force constants were fitted to the forces in 90 randomly displaced supercells, without the long-range forces of Born charges, which need a gap.", "The strongest bonds set the cubic forces' share, which says little of a loosely held atom.", "The carriers' medians are weighted by the heat that each mode carries, and that of the free path needn't be the product of the other two. These medians follow whichever modes still carry the heat, so more scattering can raise them.", "The carriers' speed along a direction is only its part that way, and the figures that name no direction are of the mean.", "Branches are counted from the lowest at each wavevector.", "The phonons' mesh has 1,078 wavevectors, and a listed mode's share of the heat is that of all its equivalent wavevectors together. The modes nearest Γ also stand for the longer waves that the mesh misses, so their shares, and those of the lowest frequencies, depend on the mesh. The four-phonon rates are sampled at random, so the lifetime and share of a mode that is scattered mostly that way can be far off.", "Tunnelling between branches is in the conductivity, and is left out of the shares of the heat and of the medians.", "The heat capacity and the diffusivity too are the vibrations' alone.", "The supercells' electrons are smeared by 0.2 eV, which weakens any anomaly that comes from the Fermi surface.", "Wavevectors q are in the reciprocal axes of the conventional cell."], "values": {"conductivity_W_per_m_K": 2.8, "conductivity_by_axis_W_per_m_K": {"a": 0.98, "b": 0.98, "c": 6.6}, "isotopically_pure_conductivity_W_per_m_K": 2.9, "conductivity_in_100_nm_grains_W_per_m_K": 2.4, "conductivity_by_axis_within_one_100_nm_grain_W_per_m_K": {"a": 0.74, "b": 0.74, "c": 5.6}, "frequency_below_which_heat_is_carried_in_100_nm_grains_cm-1": {"50%": 79, "90%": 171}, "percent_of_heat_by_the_lowest_three_branches_in_100_nm_grains": 35, "lattice_thermal_diffusivity_mm2_per_s": 1.9, "isochoric_heat_capacity_MJ_per_m3_K": 1.53, "heat_carriers": {"median_free_path_nm": 9.3, "median_speed_km_per_s": 2.3, "median_lifetime_ps": 3.8, "percent_of_heat_capacity_that_carries_half_the_heat": 4.7}, "heat_carriers_along_the_best_direction": {"median_speed_km_per_s": 2.3, "median_lifetime_ps": 3.5, "percent_of_heat_capacity_that_carries_half_the_heat": 4.3}, "heat_carriers_along_the_worst_direction": {"median_speed_km_per_s": 1.2, "median_lifetime_ps": 7.8, "percent_of_heat_capacity_that_carries_half_the_heat": 0.52}, "frequency_below_which_heat_is_carried_cm-1": {"50%": 65, "90%": 167}, "percent_of_heat_by_frequency_cm-1": {"0 to 50": 42, "50 to 100": 23, "100 to 150": 21, "150 to 200": 7, "200 to 250": 0, "250 to 300": 0, "300 to 350": 0, "350 to 400": 5, "over 400": 2}, "percent_of_heat_by_branch": {"1": 15, "2": 17, "3": 10, "4": 6, "5": 4, "6": 2, "7 to 24": 45}, "modes_that_carry_the_most_heat": [{"branch": 2, "at": "q = (1/7, 0, 0)", "equivalent_wavevectors": 4, "frequency_cm-1": 13, "speed_km_per_s": 2.0, "lifetime_ps": 140, "percent_of_heat": 3.1}, {"branch": 3, "at": "q = (1/7, 0, 1/11)", "equivalent_wavevectors": 8, "frequency_cm-1": 28, "speed_km_per_s": 3.4, "lifetime_ps": 23, "percent_of_heat": 2.4}, {"branch": 1, "at": "q = (0, 0, 1/11)", "equivalent_wavevectors": 2, "frequency_cm-1": 12, "speed_km_per_s": 2.3, "lifetime_ps": 130, "percent_of_heat": 1.5}, {"branch": 2, "at": "q = (0, 0, 1/11)", "equivalent_wavevectors": 2, "frequency_cm-1": 12, "speed_km_per_s": 2.3, "lifetime_ps": 130, "percent_of_heat": 1.5}, {"branch": 2, "at": "q = (2/7, 1/7, 1/11)", "equivalent_wavevectors": 16, "frequency_cm-1": 31, "speed_km_per_s": 2.5, "lifetime_ps": 15, "percent_of_heat": 1.3}, {"branch": 1, "at": "q = (3/7, 1/7, 1/11)", "equivalent_wavevectors": 16, "frequency_cm-1": 33, "speed_km_per_s": 2.5, "lifetime_ps": 14, "percent_of_heat": 1.1}, {"branch": 3, "at": "q = (1/7, 0, 0)", "equivalent_wavevectors": 4, "frequency_cm-1": 21, "speed_km_per_s": 3.5, "lifetime_ps": 15, "percent_of_heat": 1.0}, {"branch": 2, "at": "q = (1/7, 1/7, 0)", "equivalent_wavevectors": 4, "frequency_cm-1": 18, "speed_km_per_s": 1.7, "lifetime_ps": 74, "percent_of_heat": 1.0}], "heat_capacity_weighted_anharmonic_linewidth_percent_of_frequency": 3.2, "cubic_forces_at_classical_thermal_displacements_percent_of_harmonic": 18, "four_phonon_percent_of_heat_carrying_phonons_scattering": 23, "tunnelling_percent_of_conductivity": 6}, "structure": {"cell": {"a": 8.172, "c": 6.008}, "sites": [["In", "4c", 0, 0, 0], ["Al", "4b", 0, 0.5, 0.25], ["Se", "8h", 0.1608, 0.6608, 0]], "relaxed_in": "r²SCAN+rVV10", "starting_structure": "a calculated one from the Open Quantum Materials Database"}, "ground_state": {"method": "r²SCAN+rVV10", "program": "our DFT code", "energy_above_hull_meV_per_atom": 0, "magnetic_order": "none"}, "repeats": [{"of": "the phonons' Boltzmann equation", "report": ["Lattice thermal conductivity at 300 K: 2.89 W/(m K), as a mean over directions. phono3py solved the phonons' Boltzmann equation with three-phonon and isotope scattering, and FourPhonon's rates of four-phonon scattering. The force constants were fitted to the forces of VASP's r²SCAN+rVV10 in 90 randomly displaced supercells, without the long-range forces of Born charges, which need a gap. VASP repeated the displaced supercells, on our DFT code's structure, and its restoring forces differ by 0.4%. The whole fit was made again, to its forces alone.", "It is 1.00 in the plane of a and b, and 6.67 along c.", "In r²SCAN+rVV10 the crystal has no gap, or one of under 0.1 eV. Heat that electrons carry, which is most of a good metal's, is left out, and so is their scattering of phonons. In our test, InAs, InSb and black phosphorus, whose calculated gaps are under 0.1 eV, came within 13% of their measured conductivities. Cu, TiC and θ-TaN came within 15% of the lattice's part in published calculations that have that scattering, but W was 4 times as high. Al was about 2 to 3.5 times as high as published even without it. TiN, HfN, TaC and NbC, which were checked for their high values, were 4 to 9 times as high as published lattice parts.", "The heat capacity is 1.53 MJ/(m³ K). In displacements as large as classical thermal motion's, the cubic forces are 18% of the harmonic ones. The strongest bonds set that figure, which says little of a loosely held atom. Over all the modes, most of which carry little heat, the phonons' widths are on average 3.1% of their frequencies. Four-phonon collisions make 22% of the scattering of those that carry the heat.", "Half of the heat is carried by phonons below 65 cm⁻¹, and nine tenths below 164, in a spectrum that reaches 441 and whose widest gap runs from 216 to 305. Half is carried by free paths of over 9.6 nm, in modes that hold 4.6% of the heat capacity. Half is carried by phonons that are faster than 2.3 km/s, and half by those that live longer than 3.8 ps. These medians follow whichever modes still carry the heat, so more scattering can raise them. Those figures are of the mean over directions. In the worst one, half of the heat is carried by modes that hold 0.52% of the heat capacity, and the carriers' velocities have a median component that way of 1.2 km/s, and their lifetimes a median of 7.9 ps. In the best, those are 4.2%, 2.3 km/s and 3.6 ps.", "It would be 38% higher without four-phonon scattering, 1% higher with one isotope of each element, and 6% lower by relaxation times, which treat every collision as resisting the flow. Tunnelling between modes gives 5% of it, or 0.16 W/(m K), which is left out of the shares of the heat above. Our own correction for the longest sound waves, which phono3py's mesh samples poorly, gives 6% of it. In grains of 100 nm, whose walls scatter every phonon, it is 2.40 W/(m K), or 83% as much. That includes 0.16 W/(m K) of tunnelling, which was calculated again with the walls' scattering added to the modes' widths. Tunnelling isn't calculated again for the mean values without four-phonon scattering and with one isotope of each element, but is held at 0.16 W/(m K).", "Any Born charges are our DFT code's, and the same programs solved the Boltzmann equation for both."], "run_times": {"this_calculation": ["phono3py and FourPhonon, phonon Boltzmann transport with three-phonon scattering and randomly sampled four-phonon processes, after a fit of force constants to given forces (8 atoms, 1,078 three-phonon q-points): 2.5 min on 16 vCPUs (Intel Xeon)."]}}], "notes_on_the_results": {"notes": ["In r²SCAN+rVV10 the crystal has no gap, or one of under 0.1 eV. Heat that electrons carry, which is most of a good metal's, is left out, and so is their scattering of phonons. In our test, InAs, InSb and black phosphorus, whose calculated gaps are under 0.1 eV, came within 13% of their measured conductivities. Cu, TiC and θ-TaN came within 15% of the lattice's part in published calculations that have that scattering, but W was 4 times as high. Al was about 2 to 3.5 times as high as published even without it. TiN, HfN, TaC and NbC, which were checked for their high values, were 4 to 9 times as high as published lattice parts.", "The conductivity would be 38% higher without four-phonon scattering, and 6% lower in the relaxation-time approximation.", "Our own correction for the longest sound waves, which phono3py's mesh samples poorly, gives 6% of the conductivity.", "The grains' walls are taken to scatter every phonon. The conductivity in grains includes 0.16 W/(m K) of tunnelling, which was calculated again with the walls' scattering added to the modes' widths. The values by axis within one grain include tunnelling.", "Tunnelling isn't calculated again for the mean values without four-phonon scattering and with one isotope of each element, but is held at 0.16 W/(m K).", "By the fitted force constants, the lowest optical mode at Γ is 36 cm⁻¹, moving the atoms mostly along c, with 62% of its kinetic energy on In and 32% on Se; and the lowest mode of the waves that double the cell, at q = (1/2, 1/2, 0), is 28 cm⁻¹, moving the atoms mostly along c, with 100% of its kinetic energy on In. Under 40 cm⁻¹ the fit can be off by tens of cm⁻¹, and can hide a weak instability. A mode can be low because its atoms are heavy, so these shares needn't show which atom is held most loosely.", "A separate calculation of its harmonic spectrum, by frozen waves, found no imaginary mode at its own wavevectors.", "The remaining notes are on the crystal's structure and ground state.", "An estimate puts this formula's other structure higher. It rests on a stored DFT result in our DFT code's r²SCAN, shifted by a fit to the scale of our DFT code's r²SCAN+rVV10. Only the shift depends on a structure that a learned potential relaxed."]}, "run_times": {"this_property": ["Our DFT code, r²SCAN+rVV10 single point, 94 runs: from 14 s (24 atoms, 24 k-points) to 77 s (40 atoms, 4×4×4 k-mesh) on 16 vCPUs, summing to 44 min.", "phono3py and FourPhonon, phonon Boltzmann transport with three-phonon scattering and randomly sampled four-phonon processes, after a fit of force constants to given forces (8 atoms, 1,078 three-phonon q-points): 2.0 min on 16 vCPUs (Intel Xeon)."]}}